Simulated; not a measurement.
{"formula": "Ca2InGaO5", "space_group": "Cmc2_1", "property": "orbital make-up of the electronic states", "method": {"name": "r²SCAN, with Löwdin's projections of the states", "program": "our DFT code", "known_error": "In our tests on 61 crystals, our DFT code and VASP agreed within 0.05 eV on a centre and 1 point on a share nine times in ten, but another choice of orbitals often changes a share by 10 to 60% of itself, and typically moves a centre by 0.1 eV, or by 0.3 for an early metal's d and 0.7 for a metal's p."}, "notes": ["Our DFT code projects the states on free atoms' orbitals, made orthogonal by Löwdin's method, and our own script averages over energy, so counts and shares are approximate.", "A shell's centre is the mean energy of the middle 80% of its filled states, over all its element's atoms, and its marks are the means around their 10% and 90% points. Its count includes its share of the bonds, so a formally empty shell has one too.", "What a shell has below the lowest energy that is counted, as in the 2s bands of N, O and F, is left out, so its count can be short.", "Energies are from the valence-band top, and states are counted down to −12 eV, or −17 for In 5s and Ga 4s. A shell may have gaps between its marks, so its centre is a mean and needn't be a level. Weight in a distant band can pull a mark far out, and the centre too.", "The shares of the highest filled and the lowest empty state are means over any states that are degenerate with them. Those within 0.3 eV can differ, since a flatter band nearby can outweigh that state.", "The empty d shell of Ca is projected on for the shares, and not for the counts.", "The d shell of Ca is wide enough to take in part of the neighbours' states, so its weight in the filled states can be too high.", "These states are calculated without spin–orbit coupling, which would split In 5p.", "The remaining notes are on the crystal's structure and ground state.", "The gap in r²SCAN is typically 20 to 30% too narrow, by our tests."], "caution": "Some of these results are doubtful; see the notes after them.", "values": {"filled_shells": {"In 5s": {"electrons_per_atom": 0.6, "centre_eV": -4.55, "lower_mark_eV": -8.7, "upper_mark_eV": -3.2}, "In 5p": {"electrons_per_atom": 0.7, "centre_eV": -2.68, "lower_mark_eV": -3.9, "upper_mark_eV": -1.4}, "Ga 4s": {"electrons_per_atom": 0.5, "centre_eV": -5.36, "lower_mark_eV": -7.2, "upper_mark_eV": -3.8}, "Ga 4p": {"electrons_per_atom": 0.8, "centre_eV": -3.16, "lower_mark_eV": -4.6, "upper_mark_eV": -1.7}, "O 2p": {"electrons_per_atom": 5.1, "centre_eV": -1.74, "lower_mark_eV": -4.1, "upper_mark_eV": -0.5}}, "shares_within_0.3_eV_of_the_valence_band_top_percent": {"O 2p": 93, "Ca 3d": 3, "the rest": 3}, "shares_within_0.3_eV_of_the_conduction_band_bottom_percent": {"In 5s": 16, "O 2p": 13, "Ga 4s": 9, "Ca 3d": 2, "In 5p": 2, "Ga 4p": 1, "the rest": 58}, "shares_of_the_highest_filled_state_percent": {"O 2p": 94, "Ca 3d": 3, "the rest": 3}, "shares_of_the_lowest_empty_state_percent": {"In 5s": 16, "Ga 4s": 9, "O 2p": 9, "Ca 3d": 2, "In 5p": 1, "the rest": 62}}, "structure": {"cell": {"a": 3.217, "b": 13.445, "c": 10.706}, "sites": [["Ca", "4a", 0, 0.1251, 0], ["Ca", "4a", 0, 0.1277, 0.4817], ["In", "4a", 0, 0.2356, 0.7271], ["Ga", "4a", 0, 0.4961, 0.2514], ["O", "4a", 0, 0.067, 0.7052], ["O", "4a", 0, 0.2738, 0.3634], ["O", "4a", 0, 0.284, 0.0894], ["O", "4a", 0, 0.3869, 0.664], ["O", "4a", 0, 0.4917, 0.9232]], "relaxed_in": "r²SCAN", "starting_structure": "a calculated one from the Alexandria database"}, "ground_state": {"method": "r²SCAN", "program": "our DFT code", "energy_above_hull_meV_per_atom": 13, "magnetic_order": "none"}, "notes_on_the_results": {"notes": ["The rest of the states lies in shells that aren't named, such as most elements' outer s, or in no orbital, as between the atoms. At the conduction-band bottom it is so large that the named shells are a poor description. Most metals' empty p shells aren't projected on, so their neighbours' counts and shares take in part of that weight."]}, "run_times": {"this_property": ["Our DFT code, r²SCAN single point with density of states, 2 runs (18 atoms, 192 k-points, 1,944-point k-mesh for the density of states): 81 s to 1.9 min each on 16 vCPUs (AMD EPYC).", "Of these, the runs added for the analysis of the shells (methods run: r²SCAN) used 31 vCPU-minutes.", "Of these, the runs added for the analysis of the band edges (methods run: r²SCAN) used 22 vCPU-minutes.", "A calculation may also rest on runs that weren't added for it."]}}